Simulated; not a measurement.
{"formula": "CaNi3Zn2", "space_group": "P6/mmm", "property": "electric field gradients and quadrupole couplings", "method": {"name": "r²SCAN", "program": "our DFT code", "known_error": "In our tests on 74 crystals, 83 quadrupole couplings of various elements lay typically 10% from the measured ones, and within 25% four times in five, though small ones can be far off."}, "notes": ["The gradients are for atoms at rest. Vzz is the tensor's principal value of largest size. A coupling is the size of eQVzz/h, for the isotope's tabulated quadrupole moment Q (Stone, IAEA, INDC(NDS)-0833, 2021).", "The gradient at Ni is less sure than the known error says. In our repeats of gradients over 0.3 × 10²¹ V/m² that passed our other checks, our DFT code's and VASP's sizes differed by over a quarter at 17 of 48 sites of Ni and 12 of 44 of Ir, against 4% of all others."], "caution": "Some of these results are doubtful; see the notes after them.", "values": {"sites": {"Ca": {"Vzz_1e21_V_per_m2": 1.08, "asymmetry": 0.0, "isotope": "43Ca", "quadrupole_coupling_size_MHz": 1.06, "highest_NQR_line_MHz": 0.228}, "Ni": {"Vzz_1e21_V_per_m2": -3.06, "asymmetry": 0.16, "isotope": "61Ni", "quadrupole_coupling_size_MHz": 12.0, "highest_NQR_line_MHz": 6.01}, "Zn": {"Vzz_1e21_V_per_m2": -7.69, "asymmetry": 0.0, "Vzz_axis": "along c", "isotope": "67Zn", "quadrupole_coupling_size_MHz": 22.7, "highest_NQR_line_MHz": 6.81}}}, "structure": {"cell": {"a": 5.115, "c": 3.851}, "sites": [["Ca", "1a", 0, 0, 0], ["Ni", "3g", 0.5, 0, 0.5], ["Zn", "2c", "1/3", "2/3", 0]], "relaxed_in": "r²SCAN", "starting_structure": "a calculated one from the Open Quantum Materials Database"}, "ground_state": {"method": "r²SCAN", "program": "our DFT code", "energy_above_hull_meV_per_atom": 0, "magnetic_order": "none"}, "notes_on_the_results": {"notes": ["At Ca and Ni, a coarser mesh of k-points may change the gradient by up to a quarter, or by 0.04 × 10²¹ V/m² where it is small."]}, "run_times": {"this_property": ["Our DFT code, r²SCAN single point with electric field gradients, 2 runs (6 atoms): 24 s (2,499 k-points) and 34 s (5,376 k-points) on 4 vCPUs (AMD EPYC)."]}}